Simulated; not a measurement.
{"title": "Selective deposition: HfCl₄ [hafnium tetrachloride] on a layer of the inhibitor IMe [1,3-dimethylimidazol-2-ylidene] on bare W(110)", "layer": {"each_molecule_binds_by": "IMe → C₅H₇N₂* + ½ H₂", "molecules_in_the_full_cell": 5, "molecules_per_nm2": 3.4, "note": "The layer is taken as given here, whether or not it would form and last at a process's temperature."}, "notation": "A star marks what is bound to the surface, and an inhibitor's group is written as its formula in square brackets.", "series": [{"series": "Selective deposition: HfCl₄ [hafnium tetrachloride] on a layer of IMe [1,3-dimethylimidazol-2-ylidene] on each surface", "what_changes": "the surface"}, {"series": "Selective deposition: each precursor on a layer of IMe [1,3-dimethylimidazol-2-ylidene] on bare W(110)", "what_changes": "the precursor"}, {"series": "Selective deposition: HfCl₄ [hafnium tetrachloride] on a layer of each inhibitor on bare W(110)", "what_changes": "the inhibitor"}], "method": {"slab": "The slab was cut from the bulk crystal, with 4 atomic layers. The lowest 2 are held at the bulk's places. Its pattern was then repeated in a wider cell. Learned potentials proposed the layer's packing. For this record DFT relaxed all but the 42 held atoms of the slab's 154 (W₈₄C₂₅H₃₅N₁₀), in a periodic cell of 12.94 by 12.94 Å at 118° (1.48 nm²) that is 27.5 Å high. Those atoms and that height are the full layer's.", "dft": "Plane-wave PAW DFT, with a cutoff of 510 eV (around which the plane waves fade out), a 2×2 mesh of k-points shifted from Γ by 0.5 and 0.5 of a step, Gaussian smearing of 0.2 eV and a dipole correction. Each gas is one molecule in a box, at the same cutoff. Structures were converged on r²SCAN+rVV10's own forces, to 0.05 eV/Å, or at worst 0.1, unless a doubt says otherwise, by our optimiser, in which a learned potential only chooses the next point. Each energy is then a single point with a search for lower electronic states, magnetic ones included. The values in optB88-vdW and rev-vdW-DF2 are such single points on r²SCAN+rVV10's structures, and not those methods' own minima or saddles.", "search": "The structures were proposed by the potential PET-MAD (PET-MAD-S 1.6, learned from r²SCAN without spin), with D3(BJ) added. For binding, the whole precursor was dropped on the layer from up to 32 starts, and the lowest were briefly annealed with the layer. A reaction's own start counts as bound too, unless the potential's way in to it has a hump that would hinder it. A lower start behind such a hump is noted, or listed as a reaction if it binds by over 1.8 eV. Each search's energies count from the lowest, in DFT, of a few forms of the layer alone, among them any lower one that it had itself made. These reactions were searched, unless a note says otherwise: the sort that is fastest on the clean face and up to two others, at the roomiest places that the layer leaves, and the likeliest of a few sorts of attack on the inhibitor. For each, the precursor was lowered into the layer from up to 32 starts, held with its bonds half made, and annealed. The lowest structures were climbed to saddles, or scanned along those bonds. Where the top was low, the precursor was also drawn back out by stages, to look for a higher point on its way in. DFT then converged the best path's top and its products, but didn't follow the path between them. A saddle has a negative curvature in DFT along the reacting bonds, and may have soft unstable motions besides. Where none was reached, the top is a structure that springs held, without the springs' energy, which can lie above or below the true saddle. Where the way in has a top too, the values are for the one whose free energy at 500 K is estimated to be higher, and each rate takes whichever is higher by its own method and temperature. A second learned potential also annealed some of the best structures, and its structure is used where DFT found that clearly lower. A lower pose or path, or another reaction altogether, may exist.", "states": "All of these are r²SCAN+rVV10's, unless a key names another method. An atom's number is its place in the cell, and a bonded neighbour is any atom within about 1.3 times the sum of the covalent radii, which at a saddle can be a mere contact. Energies count from the surface before the step, with any arriving gas far away. The dipole is the whole cell's, and is positive where its positive end is on top. The room above a site is the mean distance to the inhibitors' nearest heavy atom from points 1.5, 3 and 4.5 Å above it, each counted up to 6 Å. Positions are those of the precursor and the atoms that hold it, with the vacuum along +z.", "rates": "Rates are by transition-state theory, from each named method's energies on r²SCAN+rVV10's structures, with a value for each temperature. The spread is the range of the methods' logarithms. rev-vdW-DF2 and optB88-vdW are close kin, so their agreement shows little. Gases are ideal, with their translation, rigid rotation, symmetry number and spin. Vibrations from the clean face are r²SCAN+rVV10's harmonic ones for the same sort of state without the inhibitor, so they leave out any entropy that crowding takes. Estimated vibrations come from a rule of ours, which turns a gas's rigid motions into soft vibrations and is fitted to calculated ones, so their prefactors are only typical ones. On 919 calculated states, most of them outside that fit, it misses the free energy's thermal part by 12% on average (about 13-fold in a rate at 280 °C), and by far more with bulky ligands, so it's shifted to match a like calculated state where there is one. Every site is taken to cover 0.2 nm², to match the calculated one, to ignore its neighbours and to trap each molecule that strikes it while it's empty. Desorption follows from that by detailed balance. “At once” marks a constant over kT/h, about 10¹³ s⁻¹, where this theory fails and no spread is given. A reaction's rate is how fast an unreacted site is converted for good, if that were its only reaction. A product can fall back until its by-product leaves, or until a further step uses it up, which is assumed to take a second. Only the time that a site spends unreacted is counted, so a rate can exceed that step's. The rate includes the wait for a molecule, so it can't exceed the collisions, and methods that all reach that limit may still differ on the barrier. Tunnelling, other conformers and a weakly bound molecule's free gliding are left out, so the spread isn't the whole error. These are single steps on an ideal face, and not rates of growth."}, "known_errors": ["This method's transition states missed our check against measurements: r²SCAN+rVV10 put 18 of 19, mostly of small molecules on silicon and metals, lower against the gas than experiments do, and was off by 0.38 eV on average (76% of their mean size, or 3.7 decades in a rate at 250 °C), and rev-vdW-DF2 by 0.30 eV (59%). A second check judged r²SCAN+rVV10's mean errors by pass marks that we fixed beforehand. Its measurements are mostly of small molecules, and its desorptions mostly of weakly bound ones, near 200 K. The 55 free-energy barriers to desorption from metals were 22% off, mostly too high, which passes, but is no better than guessing one value for all (rev-vdW-DF2 was 30% off, mostly too low, and misses). Without Au and Ag r²SCAN+rVV10's error is 32%, which would miss. The 31 on bare oxides and graphite were 18% off, which passes (rev-vdW-DF2 was 29% off, and misses). The 20 prefactors of desorption were 1.5 decades off, mostly too high, which only just passes, but is no better than guessing one value for all. The 16 free-energy barriers to a first reaction on metals were 26% off, mostly too low, which misses (rev-vdW-DF2 was 26% off, mostly too low, and misses). The 14 free-energy barriers to a layer's decomposition on metals were 51% off, mostly too high, which misses, and is no better than guessing one value for all (rev-vdW-DF2 was 50% off, and misses). The worst was four times too high, in a perfect layer that left its fragments no free site, and 3 more layers gave no value. The 10 chances that a precursor reacts at a collision were 4.2 decades off, too high in 8, which misses, and is no better than guessing one value for all (rev-vdW-DF2 was 4.0 decades off, too high in 8, and misses). About half of those references are our estimates from the dose that saturates a face, whereas the calculation is for its best site. The 12 chances that H₂ or CH₄ reacts at a collision with a metal were 1.6 decades off, too high in 12, which passes (rev-vdW-DF2 was 1.0 decades off, too high in 10, and passes). The 43 full layers' densities were 27% off, which misses. On metals the outcome was right for 42 of 43 molecules that react on heating, and 18 of 27 that leave whole, which misses. Another 5 of its slowest cases hadn't ended. No rate was checked for a precursor of Mo, Ru or Hf, on a native oxide, or for any precursor on a layer.", "The layer is one packing in a small periodic cell, on an ideal slab, and a missing molecule repeats in every cell. A real layer has a range of gaps, and boundaries and dirt, and can spread aside to make room. A co-reactant can also change it, as by hydrolysing a silane's remaining ligands. So these numbers don't say whether a real film grows. No barrier in a layer has been checked against a measurement.", "Forty cases on layers were searched again, from another seed and with twice the effort. In r²SCAN+rVV10, 76 bound states moved by 0.06 eV on average (5% of the binding), and three were lower by 0.2 to 0.9 eV. 126 reactions' tops moved by 0.15 eV (13% of their mean distance from the gas's level): 12 were lower by 0.2 to 1.3 eV, and 14 higher by 0.2 to 1.0. So the fastest rate at 250 °C moved over a hundredfold on 17 of 75 faces. Both searches share their potentials and their rules for sites, and can miss the same path.", "Outside the rates, energies are electronic ones, extrapolated to no smearing, with no zero-point, thermal or entropy terms and no spin–orbit coupling. They hold for this slab and coverage, and the slab's size wasn't varied for this case.", "These are calculated steps on ideal slabs, and no forecast of whether or where a film grows, even where the methods agree. A rule that we built on such steps called 22 of 50 published cases of selective deposition rightly (44%), where always saying “no selectivity” gets 25."], "on_the_full_layer": {"the_layer_alone": {"room_above_the_roomiest_site_Å": 2.9, "work_function_eV": 1.91, "dipole_e_Å": 2.57}, "binding": {"value": {"quantity": "adsorption energy of the whole precursor, which is negative where it binds", "eV": {"r²SCAN+rVV10": -0.83, "optB88-vdW": -0.72, "rev-vdW-DF2": -0.59}, "agreement": "The slab's 3 methods with dispersion agree on the sign, and span 0.24 eV, or 29% of r²SCAN+rVV10's value."}, "held_by": "bonding of its Hf to an inhibitor's C", "shortest_distances_Å": {"its Hf to an inhibitor's C": 2.53}, "height_of_its_Hf_above_the_undisturbed_layer's_highest_heavy_atom_Å": 1.1, "bader_charge_of_the_bound_molecule_e": -0.23}, "reactions": [{"sort": "scission of its Hf–Cl bond", "equation": "HfCl₄ → HfCl₃* + Cl*"}], "not_searched": ["No attack on the inhibitor was searched, since none of the usual sorts suits it and this precursor."], "rates": {"celsius": [150, 250, 350], "gas_pressure_Pa": 10, "log10_collisions_with_a_site_per_second": [4.2, 4.1, 4.1], "the_whole_molecule": {"vibrations": "estimated", "entropy_of_adsorption_J_per_mol_K_at_250_C_and_1_bar": -200, "desorption": {"log10_prefactor_per_second_at_250_C": 18.3, "arrhenius_activation_energy_eV_at_250_C": {"r²SCAN+rVV10": 0.77, "optB88-vdW": 0.65}, "log10_rate_constant_per_second": {"r²SCAN+rVV10": [9.1, 10.9, 12.1], "rev-vdW-DF2": [12.0, "at once", "at once"], "optB88-vdW": [10.5, 12.0, 13.0], "spread": [2.9, null, null]}}, "log10_share_of_sites_taken_if_it_did_not_react": {"r²SCAN+rVV10": [-5.0, -6.8, -8.0], "rev-vdW-DF2": [-7.8, -9.1, -10.0], "optB88-vdW": [-6.4, -7.9, -8.9], "spread": [2.8, 2.3, 2.0]}}, "reactions": [{"equation": "HfCl₄ → HfCl₃* + Cl*"}]}}, "on_the_layer_with_one_molecule_missing": {"the_layer_alone": {"room_above_the_roomiest_site_Å": 3.6, "work_function_eV": 2.11, "dipole_e_Å": 2.4}, "binding": {"value": {"quantity": "adsorption energy of the whole precursor, which is negative where it binds", "eV": {"r²SCAN+rVV10": -0.66, "optB88-vdW": -0.77, "rev-vdW-DF2": -0.58}, "agreement": "The slab's 3 methods with dispersion agree on the sign, and span 0.19 eV, or 29% of r²SCAN+rVV10's value."}, "held_by": "no bond or hydrogen bond, going by distances", "shortest_distances_Å": {"its Cl to the face's W": 3.04}, "height_of_its_Hf_above_the_undisturbed_layer's_highest_heavy_atom_Å": 0.8, "bader_charge_of_the_bound_molecule_e": -0.26, "notes_on_the_results": {"doubts": ["The precursor binds less strongly here than on the full layer. That layer's pose was tried here too, less the missing molecule, and did worse than there."]}}, "reactions": [{"sort": "scission of its Hf–Cl bond", "equation": "HfCl₄ → HfCl₃* + Cl*", "outcome": "DFT converged a saddle, which in the learned potential leads from the whole precursor to the products. On the way in between the inhibitors, the potential found no hump that lay above both its own top of the reaction and a level 1.1 eV under the gas. That top lies below the bound precursor, so no barrier from there was found.", "values": [{"quantity": "energy of the saddle, from the layer and the gas apart", "eV": {"r²SCAN+rVV10": -2.47, "optB88-vdW": -2.2, "rev-vdW-DF2": -2.09}, "agreement": "The slab's 3 methods with dispersion agree on the sign, and span 0.38 eV, or 15% of r²SCAN+rVV10's value."}, {"quantity": "that top less the same reaction's on the clean face, each from its own reactants apart, in its own cell and at its own best site, which needn't be the same one", "eV": {"r²SCAN+rVV10": 0.55, "optB88-vdW": 0.24, "rev-vdW-DF2": 0.53}, "agreement": "The slab's 3 methods with dispersion agree on the sign, and span 0.31 eV, or 56% of r²SCAN+rVV10's value."}, {"quantity": "reaction energy with all the products on the surface, from the layer and the gas apart", "eV": {"r²SCAN+rVV10": -2.63, "optB88-vdW": -2.26, "rev-vdW-DF2": -2.23}, "agreement": "The slab's 3 methods with dispersion agree on the sign, and span 0.40 eV, or 15% of r²SCAN+rVV10's value."}], "states": [{"state": "the reaction's top", "energy_eV": -2.47, "lengths_Å": {"Hf141–Cl143": 4.08, "Hf141–W71": 3.22, "Cl143–W71": 3.26}, "height_of_its_Hf_above_the_undisturbed_layer's_highest_heavy_atom_Å": -1.9, "bonded_neighbours_Å": {"W71": "10 W at 2.67 to 3.19, Hf141 3.22", "Hf141": "Cl142 2.38, Cl144 2.39, Cl145 2.41, W72 2.74, W71 3.22, W75 3.29", "Cl143": "W65 2.40"}, "bader_charges_e": {"W71": -0.08, "Hf141": 1.88, "Cl143": -0.64}, "work_function_eV": 2.86, "dipole_e_Å": 1.79}, {"state": "the products on the surface", "energy_eV": -2.63, "lengths_Å": {"Hf141–Cl143": 5.44, "Hf141–W71": 3.13, "Cl143–W71": 3.97}, "height_of_its_Hf_above_the_undisturbed_layer's_highest_heavy_atom_Å": -2.1, "bonded_neighbours_Å": {"W71": "Cl144 2.70, 10 W at 2.72 to 3.19, Hf141 3.13", "Hf141": "Cl142 2.38, Cl144 2.41, Cl145 2.42, W72 2.68, W71 3.13, W75 3.13, W76 3.39", "Cl143": "W65 2.45, W82 2.63"}, "bader_charges_e": {"W71": 0.09, "Hf141": 1.79, "Cl143": -0.64}, "work_function_eV": 2.6, "dipole_e_Å": 2.0}], "positions_Å": {"the reaction's top": "W65 2.10 6.55 12.72; W71 1.92 9.28 12.63; W72 1.75 11.98 12.63; W75 4.47 10.36 12.75; Hf141 2.40 11.19 15.17; Cl142 4.51 10.12 15.35; Cl143 2.20 7.11 15.04; Cl144 0.89 10.05 16.65; Cl145 2.77 13.07 16.62"}}], "not_searched": ["No further reaction was searched, since in the learned potential the precursor reacts freely with the face itself."], "rates": {"celsius": [150, 250, 350], "gas_pressure_Pa": 10, "log10_collisions_with_a_site_per_second": [4.2, 4.1, 4.1], "the_whole_molecule": {"vibrations": "estimated", "entropy_of_adsorption_J_per_mol_K_at_250_C_and_1_bar": -164, "desorption": {"log10_prefactor_per_second_at_250_C": 16.5, "arrhenius_activation_energy_eV_at_250_C": {"r²SCAN+rVV10": 0.55, "rev-vdW-DF2": 0.47, "optB88-vdW": 0.66}, "log10_rate_constant_per_second": {"r²SCAN+rVV10": [9.9, 11.2, 12.0], "rev-vdW-DF2": [10.9, 12.0, 12.7], "optB88-vdW": [8.6, 10.1, 11.1], "spread": [2.3, 1.9, 1.6]}}, "log10_share_of_sites_taken_if_it_did_not_react": {"r²SCAN+rVV10": [-5.8, -7.1, -8.0], "rev-vdW-DF2": [-6.7, -7.9, -8.6], "optB88-vdW": [-4.4, -6.0, -7.1], "spread": [2.3, 1.9, 1.5]}}, "reactions": [{"equation": "HfCl₄ → HfCl₃* + Cl*", "vibrations": "from the clean face and estimated", "over_its_transition_state_from_the_bound_molecule": {"log10_rate_constant_per_second": {"r²SCAN+rVV10": ["at once", "at once", "at once"], "rev-vdW-DF2": ["at once", "at once", "at once"], "optB88-vdW": ["at once", "at once", "at once"]}}, "log10_reverse_rate_constant_per_second": {"r²SCAN+rVV10": [10.7, 11.0, 11.3], "rev-vdW-DF2": [10.9, 11.3, 11.5], "optB88-vdW": [11.9, 12.0, 12.1], "spread": [1.2, 1.0, 0.8]}, "log10_chance_that_a_colliding_molecule_reacts_before_it_leaves": {"r²SCAN+rVV10": [0.0, 0.0, 0.0], "rev-vdW-DF2": [0.0, 0.0, -0.7], "optB88-vdW": [0.0, 0.0, -0.5], "spread": [0.0, 0.0, 0.7]}, "log10_rate_per_site_per_second": {"r²SCAN+rVV10": [4.2, 4.1, 4.1], "rev-vdW-DF2": [4.2, 4.1, 3.4], "optB88-vdW": [4.2, 4.1, 3.6], "spread": [0.0, 0.0, 0.7]}}]}}, "run_times": ["annealing of the layer with the learned potential PET-MAD and D3(BJ), 2 runs (140 to 154 atoms): 356 to 363 s each on 16 vCPUs (AMD EPYC, Intel Xeon).", "search for the precursor's poses on the layer with the learned potential PET-MAD and D3(BJ), 2 runs (145 to 159 atoms): 482 to 661 s each on 16 vCPUs (AMD EPYC, Intel Xeon).", "search for the precursor's reaction in the layer with the learned potential PET-MAD and D3(BJ), 2 runs (145 to 159 atoms): 2,466 to 2,776 s each on 16 vCPUs (Intel Xeon).", "r²SCAN+rVV10 relaxation of a molecule in the DFT code, with the learned potential PET-MAD choosing the steps (5 atoms): 25 s on 8 vCPUs (AMD EPYC).", "r²SCAN+rVV10 single point of a molecule in the DFT code, with a search for lower electronic states (5 atoms): 30 s on 8 vCPUs (AMD EPYC).", "r²SCAN+rVV10 relaxation, with the learned potential PET-MAD choosing the steps, 12 runs (140 to 159 atoms): 56 to 821 s each on 16 vCPUs (AMD EPYC, Intel Xeon).", "anneals by molecular dynamics, and relaxations with a learned potential, and not DFT, 7 runs (145 to 159 atoms): 142 to 232 s each on one shared H100.", "r²SCAN+rVV10 single point, with a search for lower electronic states, 10 runs (140 to 159 atoms): 886 to 3,534 s each on 16 vCPUs (AMD EPYC, Intel Xeon).", "r²SCAN+rVV10 search for a saddle in the DFT code, with the learned potential PET-MAD choosing the steps, 2 runs (145 to 159 atoms): 1,172 to 1,568 s each on 16 vCPUs (AMD EPYC, Intel Xeon).", "r²SCAN+rVV10 held relaxation, with the learned potential PET-MAD choosing the steps (159 atoms): 164 s on 16 vCPUs (AMD EPYC).", "rev-vdW-DF2 single point, with a search for lower electronic states, 9 runs (140 to 159 atoms): 434 to 1,558 s each on 16 vCPUs (AMD EPYC, Intel Xeon).", "optB88-vdW single point, with a search for lower electronic states, 9 runs (140 to 159 atoms): 484 to 1,952 s each on 16 vCPUs (AMD EPYC, Intel Xeon).", "rev-vdW-DF2 single point of a molecule in the DFT code, with a search for lower electronic states (5 atoms): 24 s on 8 vCPUs (AMD EPYC).", "optB88-vdW single point of a molecule in the DFT code, with a search for lower electronic states (5 atoms): 24 s on 8 vCPUs (AMD EPYC)."]}